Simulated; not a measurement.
{"formula": "Ti8GeSi7", "space_group": "P-1", "property": "core-level binding energy in X-ray photoemission", "of": {"line": "Ge 3d5/2"}, "method": {"name": "HSE06 without the valence electrons' spin–orbit coupling, with a core electron lifted to the Fermi level on one atom in a supercell of 32 atoms, and the valence electrons relaxed (ΔSCF)", "program": "dft", "known_error": "In our tests without moments, this calculation in HSE06 put 15 measured lines of elements past Ti too low by 0.4 to 2.8 eV, so only differences between one element's crystals should be set against measurements."}, "notes": ["The energies are the calculation's own, with no measured line to set their scale. In the supercell, the DFT code's search for a lower state of the electrons was off. Satellites, vibrations and surfaces are left out."], "structure": {"cell": {"a": 8.227, "b": 8.233, "c": 8.837, "alpha": 110.16, "beta": 110.12, "gamma": 105.11}, "sites": [["Ti", "2i", 0.0361, 0.2114, 0.3754], ["Ti", "2i", 0.0871, 0.405, 0.1279], ["Ti", "2i", 0.1625, 0.8411, 0.3771], ["Ti", "2i", 0.2143, 0.0393, 0.1246], ["Ti", "2i", 0.2862, 0.4585, 0.872], ["Ti", "2i", 0.3359, 0.6592, 0.6243], ["Ti", "2i", 0.4129, 0.0894, 0.8751], ["Ti", "2i", 0.4608, 0.2888, 0.6227], ["Ge", "2i", 0.2594, 0.7118, 0.1248], ["Si", "2i", 0.0121, 0.4679, 0.625], ["Si", "2i", 0.0934, 0.1368, 0.8748], ["Si", "2i", 0.1565, 0.112, 0.625], ["Si", "2i", 0.2382, 0.7831, 0.8725], ["Si", "2i", 0.344, 0.3869, 0.3751], ["Si", "2i", 0.4068, 0.3622, 0.1249], ["Si", "2i", 0.49, 0.0353, 0.3773]], "relaxed_in": "r²SCAN", "starting_structure": "an ordered model of a disordered alloy, made by putting other elements into a structure from the Materials Project or the Crystallography Open Database and relaxing it with the learned potential PET-OMat"}, "values": {"binding_energy_from_the_fermi_level_eV": 28.87, "counted_from": "the Fermi level"}, "ground_state": {"method": "r²SCAN", "program": "dft", "energy_above_hull_meV_per_atom": 8, "magnetic_order": "none"}, "notes_on_the_results": {"notes": ["The same calculation in plain r²SCAN gives 29.72 eV. Part of that difference is the core's own, and alike in all of the element's crystals."]}, "run_times": {"this_property": ["HSE06 single point (32 atoms, 4×4×4 k-mesh): 3.0 h on 16 vCPUs (AMD EPYC).", "HSE06 ΔSCF core-level binding energy from a ground state and a spin-polarised core-hole run (32 atoms, 4×4×4 k-mesh): 17 min on 32 vCPUs (AMD EPYC).", "r²SCAN single point (32 atoms, 4×4×4 k-mesh): 21 s on 16 vCPUs (AMD EPYC).", "r²SCAN ΔSCF core-level binding energy from a ground state and a spin-polarised core-hole run (32 atoms, 4×4×4 k-mesh): 2.7 min on 16 vCPUs (AMD EPYC).", "Together these used 57 vCPU-hours."]}}